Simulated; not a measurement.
{"formula": "C16H12Cl2O3", "space_group": "Cc", "property": "spin–orbit splittings at the band edges", "method": {"name": "r²SCAN with spin–orbit coupling", "program": "dft", "known_error": "In our tests on 11 semiconductors with no atom heavier than tellurium, r²SCAN's split-off energies were typically 5% under the measured ones (in Carrier and Wei, arXiv:cond-mat/0403409), while its gaps are usually too narrow, and its spin splittings have had only one test against measurement (Sakano et al., arXiv:1205.3005)."}, "notes": ["The bands, and so the gap, were made self-consistent with spin–orbit coupling, with no atom moved.", "Coordinates of k are in the reciprocal axes of the conventional cell.", "The remaining notes are on the crystal's structure and ground state.", "In a crystal of molecules, the gap in r²SCAN+rVV10 was typically 35 to 45% narrower than by G₀W₀ in our tests."], "values": {"r²SCAN_gap_without_the_coupling_eV": 2.89, "r²SCAN_gap_with_the_coupling_eV": 2.89, "valence_top_at": "Γ", "conduction_bottom_at": "near k = (1.06, 0.02, −0.4)", "valence_spin_splitting_meV": 0, "valence_spin_splitting_coefficient_α_eV_Å": "under 0.05", "conduction_spin_splitting_meV": 0}, "structure": {"cell": {"a": 34.512, "b": 7.086, "c": 5.54, "beta": 97.21}, "sites": [["C", "4a", 0, 0.1685, 0], ["C", "4a", 0.0165, 0.3298, 0.5674], ["C", "4a", 0.0386, 0.1854, 0.9575], ["C", "4a", 0.0463, 0.2661, 0.7397], ["C", "4a", 0.2058, 0.2616, 0.2145], ["C", "4a", 0.214, 0.1808, -0.0028], ["C", "4a", 0.2354, 0.3308, 0.3848], ["C", "4a", 0.2525, 0.1712, 0.952], ["C", "4a", 0.2739, 0.3179, 0.3382], ["C", "4a", 0.2828, 0.24, 0.1203], ["C", "4a", 0.3235, 0.2334, 0.0589], ["C", "4a", 0.356, 0.2933, 0.2519], ["C", "4a", 0.3957, 0.2358, 0.1885], ["C", "4a", 0.4287, 0.3007, 0.3816], ["C", "4a", 0.4693, 0.27, 0.329], ["C", "4a", 0.478, 0.1894, 0.1115], ["H", "4a", 0.0233, 0.3928, 0.4002], ["H", "4a", 0.0623, 0.137, 0.0897], ["H", "4a", 0.1904, 0.1277, 0.8673], ["H", "4a", 0.2283, 0.393, 0.5519], ["H", "4a", 0.2598, 0.1096, 0.7846], ["H", "4a", 0.2967, 0.3681, 0.4748], ["H", "4a", 0.3515, 0.235, 0.4291], ["H", "4a", 0.3549, 0.4476, 0.2709], ["H", "4a", 0.3891, 0.0198, 0.8045], ["H", "4a", 0.4005, 0.297, 0.0135], ["H", "4a", 0.4551, 0.141, -0.0259], ["H", "4a", 0.493, 0.3949, 0.6668], ["O", "4a", 0.33, 0.1859, 0.8553], ["O", "4a", 0.3982, 0.036, 0.1611], ["O", "4a", 0.4218, 0.3723, 0.5719], ["Cl", "4a", 0.0941, 0.2875, 0.6781], ["Cl", "4a", 0.1582, 0.2756, 0.2776]], "relaxed_in": "r²SCAN+rVV10", "starting_structure": "a measured one from the Crystallography Open Database"}, "ground_state": {"method": "r²SCAN+rVV10", "program": "dft", "energy_above_hull_meV_per_atom": 236, "magnetic_order": "none"}, "notes_on_the_results": {"notes": ["Without the coupling, neither edge is a threefold level that lies clear of the other bands, so no split-off energy is given.", "Spins at the valence edge: the band's two branches lie within 1 meV of each other. Near Γ they have no splitting that is linear in k, or one with a coefficient under 0.05 eV Å.", "Spins at the conduction edge: the band's two branches lie within 1 meV of each other. The edge lies 0.122 Å⁻¹ from the zone-boundary point k = (1, 0, −0.5), where time reversal makes them meet, and 22 meV lower than the band there. That is more than the splitting, so the edge has been moved by something else, and no linear coefficient describes it.", "The remaining notes are on the crystal's structure and ground state.", "Its volume ends 7% smaller than in the measured structure from which it began. The calculation leaves out thermal and zero-point expansion."]}, "run_times": {"this_property": ["r²SCAN single point, 2 runs (66 atoms): 11 s (20 k-points) and 21 s (72 k-points) on 16 vCPUs (AMD EPYC).", "r²SCAN single point with band energies, 2 runs (66 atoms, 20 k-points): 22 s (bands at 27 k-points) and 23 s (bands at 38 k-points) on 16 vCPUs (AMD EPYC).", "r²SCAN+SOC single point with band energies (66 atoms, 20 k-points, with a search for the band edges over many further k-points): 95 s on 16 vCPUs (AMD EPYC).", "Together these used 46 vCPU-minutes."]}}